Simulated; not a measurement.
{"formula": "CoTiO3", "space_group": "R-3", "property": "the electronic and static permittivities, Born charges and optical vibrations at Γ", "method": {"name": "the dielectric response, starting from the crystal as relaxed in PBE", "program": "our DFT code", "as_run": ["Our DFT code calculated the response to a field and the vibrations at Γ by perturbation theory in PBE, for the relaxed crystal, in its magnetic order."], "in_general": "Perturbation theory gives the electronic permittivity and, except in most magnets, the Born charges. Where it can't take the ground state's functional, another stands in. Harmonic vibrations give the ions' part. Against measurements, r²SCAN's electronic permittivity was typically 5% off (HSE06's 2%), at worst 31% high or 66% low, and the top frequency 3%. Across 120 crystals, r²SCAN's static permittivity was typically 4% off below 20, and 21% above. Our DFT code gives the electrons' response and force constants. A repeat uses VASP. Our own scripts take slopes where runs give only forces or Berry phases, impose symmetry and sum rules, find the modes, and apply Gonze and Lee's formulas.", "caveats": ["In our tests r²SCAN's ε∞ was 7% above measurement in GaAs, but 29% in Cu₂O, whose band edge has d states."]}, "notes": ["Our DFT code calculated the response to a field and the vibrations at Γ by perturbation theory in PBE, for the relaxed crystal, in its magnetic order."], "caution": "Some of these results are doubtful; see the notes after them.", "structure": {"cell": {"a": 5.063, "c": 13.997}, "sites": [["Co", "6c", 0, 0, 0.1476], ["Ti", "6c", 0, 0, 0.3552], ["O", "18f", 0.018, 0.3663, 0.9202]], "relaxed_in": "PBE", "starting_structure": "a measured one from the Crystallography Open Database"}, "values": {"electronic_permittivity": null, "static_permittivity": null, "refractive_index": null, "birefringence": null, "lowest_optical_vibration_at_Γ_in_cm⁻¹": null, "highest_vibration_at_Γ_without_the_longitudinal_shift_in_cm⁻¹": null, "highest_vibration_at_Γ_with_the_longitudinal_shift_in_cm⁻¹": null}, "notes_on_the_results": {"notes": ["This tool's values are printed only as calculated, and are too unsure to count as results. In PBE the least direct gap is only 0.22 eV, which is under the limit that we set for relying on the response to a field.", "Electronic permittivity ε∞, with the ions held: 22.93 in the plane of a and b and 9.03 along c, with a mean of 18.30. Well below the gap and above the vibrations, the mean gives a refractive index of 4.277, and the birefringence is 1.784, with the lower index for a field along c. In PBE, whose gaps are usually too narrow, the least direct gap is only 0.22 eV, so the index and the figures that follow from it may be too large. In our tests r²SCAN's ε∞ was 7% above measurement in GaAs, but 29% in Cu₂O, whose band edge has d states.", "Born charges in e, as means over directions: Co +2.12 (principal values +1.88, +1.88 and +2.62), Ti +5.14 (principal values +4.14, +5.65 and +5.65), O −2.42 (principal values −3.12, −2.67 and −1.49).", "Static permittivity, with the ions free and the cell held: 42.0 in the plane of a and b and 22.4 along c, with a mean of 35.4. Of the 17.1 that the ions add to the mean, 7.49 comes from the vibration at 272 cm⁻¹ (kinetic energy 74% O and 18% Co), 2.91 from that at 236 cm⁻¹ (51% Co and 47% O) and 1.90 from that at 215 cm⁻¹ (44% Ti, 42% Co and 14% O). The polar vibrations' mean frequency, weighted by what each adds and taken over inverse squares, is 279 cm⁻¹.", "Optical vibrations at Γ, without the longitudinal shift, run from 154 to 636 cm⁻¹, and number 27. The lowest one's kinetic energy is 90% Co, and the highest one's 99% O. With the field that a long polar wave brings, the highest frequency in any direction is 665 cm⁻¹, and that vibration's kinetic energy is 84% O and 15% Ti."], "on_the_method": {"caveats": ["This tool's values are printed only as calculated, and are too unsure to count as results.", "In PBE, whose gaps are usually too narrow, the least direct gap is only 0.22 eV, so the index and the figures that follow from it may be too large."]}}, "run_times": {"this_calculation": ["Our DFT code, PBE DFPT Γ-point phonons, permittivity and Born charges with their ground state (20 atoms, 242 k-points, 968-point k-mesh for the field's response in a reduced basis, spin-polarised): 16 min on 32 vCPUs (AMD EPYC)."]}}